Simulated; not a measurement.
{"material": "amorphous Al₁O₁.₀₉N₀.₂₇ on monolayer WSe₂", "family": "amorphous insulators on monolayer channels", "design": {"channel": "WSe2", "host": "Al", "guest": null, "share": 0.3, "nitrogen": 0.2}, "what": "one periodic stack of amorphous Al₁O₁.₀₉N₀.₂₇ and monolayer WSe₂, with two interfaces", "formula": "Al64W12H8N18O73Se24", "method": "A stack is periodic, with one perfect trigonal prismatic sheet of 12 formula units between the two faces of a film of the insulator. The film was melted and quenched alone by the learned potential PET-MAD, with every mass set to 25 u, and four hydrogens on each face, which extra anions balance (two H₂O in an oxide). Restraints kept it within 21 Å, the anions apart, and each hydrogen on an anion near its face. That potential, with D3's dispersion, laid the sheet on the film and set the stack's height. Then r²SCAN+rVV10 relaxed its atoms for up to about eight steps at Γ, and r²SCAN at one other k-point lined up the sheet and the film's middle by the potentials at their atoms. The insulator's edges are medians over 6 cells of the glass alone, which PET-MAD quenched and r²SCAN relaxed. They are from PBE0 with 1/ε∞ of exact exchange, in one snapshot of PET-MAD's zero-point and 300 K vibrations. The sheet is cut from the 2H crystal, as r²SCAN+rVV10 relaxes that. Its edges are the free sheet's in HSE06, each moved as spin–orbit coupling moves r²SCAN's. The code is our DFT code, but for the crystal, the spin–orbit shifts and the glass's ε∞, which are VASP's.", "check_against_measurements": {"summary": "This method failed its check, against 20 barriers for holes by photoemission on MoS₂ and WS₂ of one or more layers. A change of insulator was 1.31 eV off (root mean square), where 0.5 was allowed and predicting no change gives 1.28. The values were 1.0 eV off, and the worst, one each of TiO₂ and ZnO, 2.5 eV. Three changes of channel on silica were 0.95 eV off, against 0.57. Six conduction edges by internal photoemission were from 0.4 eV too low to 1.4 eV too high. These figures are from before hydrogen was tethered to the anions in the melt. The channel's gap, which the barrier for electrons subtracts, is unchecked, as are the density, the permittivity and the bonds.", "properties": {}}, "caveats": ["The barriers rest on the dipoles of the film's faces, which the potential and the assumed amount of hydrogen set, and the standard errors leave that out. The potential feels no long-range field, and nothing keeps a film unpolarised. So a stack's barriers are for the film's middle, between faces whose own can differ by 2 eV. An insulator that is grown on a sheet may meet it quite differently, and its screening of the sheet's gap isn't included.", "A stack has a gap if r²SCAN gives it over 0.3 eV at its one k-point. The others are averaged in, and the mean is unsound if they are the majority.", "By our own rule, a cell is partly crystallised if its cations' strongest Bragg peak is over half a perfect crystal's. Glassy ones have 0.15 to 0.4 of it, and some lie between.", "The hybrid's gaps of these glasses can miss those of real films by about 2 eV either way. Silica's is 9.9 eV against a measured 8.9 (Afanas'ev and Stesmans, 2000).", "The quick quench leaves defects in some films, such as molecules of water, or silicon with under four anions."], "this_stack": {"electron_barrier_ev": 1.274, "hole_barrier_ev": 2.887, "r2scan_gap_at_one_k_point_ev": 1.623}, "mean_of_all_stacks": {"electron_barrier_ev": 1.09, "hole_barrier_ev": 3.073, "percent_with_a_gap": 100.0}, "partly_crystallised": false, "strongest_bragg_peak_of_the_cations": 0.323, "closest_pair_across_without_hydrogen": {"atoms": "Se–O", "angstrom": 3.21}, "hydrogens_on_no_anion": 0, "oxygens_with_two_or_more_hydrogens": 0, "quench_ps": 14.7, "structure_from_learned_potential": {"lattice_angstrom": [[11.424, 0.0, 0.0], [-5.712, 9.894, 0.0], [0.0, 0.0, 26.704]], "sites_fractional": [["W", 0.1527, 0.6521, 0.0633], ["Se", 0.8189, 0.3178, 0.001], ["Se", 0.8207, 0.3196, 0.1246], ["W", 0.318, 0.9848, 0.0631], ["Se", 0.9864, 0.6522, 0.0007], ["Se", 0.9856, 0.6522, 0.1253], ["W", 0.1528, 0.1517, 0.0633], ["Se", 0.8191, 0.8194, 0.0007], ["Se", 0.8189, 0.8181, 0.1254], ["W", 0.3189, 0.4856, 0.0632], ["Se", 0.9859, 0.1516, 0.0013], ["Se", 0.9861, 0.1525, 0.1254], ["W", 0.4837, 0.8168, 0.0641], ["Se", 0.153, 0.4859, 0.0007], ["Se", 0.1526, 0.4856, 0.1258], ["W", 0.4857, 0.319, 0.0628], ["Se", 0.1526, 0.9855, 0.0006], ["Se", 0.1521, 0.9851, 0.1256], ["W", 0.652, 0.6525, 0.0628], ["Se", 0.319, 0.3187, 0.0008], ["Se", 0.3196, 0.3188, 0.1254], ["W", 0.8188, 0.9847, 0.0637], ["Se", 0.485, 0.6522, 0.0008], ["Se", 0.4855, 0.6507, 0.1259], ["W", 0.6519, 0.152, 0.0635], ["Se", 0.3192, 0.8183, 0.001], ["Se", 0.3176, 0.8186, 0.1259], ["W", 0.8196, 0.4861, 0.0628], ["Se", 0.486, 0.1519, 0.0009], ["Se", 0.4847, 0.1519, 0.1251], ["W", 0.9861, 0.8191, 0.063], ["Se", 0.6526, 0.4856, 0.0005], ["Se", 0.6526, 0.4864, 0.1245], ["W", 0.9873, 0.3193, 0.063], ["Se", 0.6493, 0.9832, 0.0028], ["Se", 0.6519, 0.9853, 0.126], ["O", 0.9578, 0.3141, 0.3818], ["Al", 0.7118, 0.8964, 0.7525], ["O", 0.8457, 0.3652, 0.2972], ["O", 0.0444, 0.2088, 0.6177], ["Al", 0.1457, 0.3845, 0.5958], ["Al", 0.4346, 0.6263, 0.4031], ["N", 0.3811, 0.2072, 0.6689], ["Al", 0.2902, 0.3577, 0.749], ["O", 0.0875, 0.8484, 0.3214], ["Al", 0.8351, 0.8875, 0.4322], ["O", 0.622, 0.6997, 0.658], ["Al", 0.5736, 0.5364, 0.6783], ["O", 0.5586, 0.7293, 0.5597], ["O", 0.8109, 0.8624, 0.497], ["O", 0.1977, 0.2668, 0.4759], ["Al", 0.3273, 0.161, 0.8188], ["O", 0.7868, 0.0906, 0.9062], ["O", 0.6564, 0.4694, 0.7125], ["O", 0.4997, 0.0201, 0.3948], ["O", 0.8942, 0.2346, 0.7202], ["O", 0.6087, 0.1577, 0.5383], ["N", 0.0677, 0.0503, 0.5295], ["Al", 0.8367, 0.5708, 0.6961], ["Al", 0.2019, 0.496, 0.303], ["O", 0.1274, 0.5199, 0.4507], ["Al", 0.5092, 0.3044, 0.7248], ["O", 0.8883, 0.6649, 0.7683], ["O", 0.9895, 0.5705, 0.3628], ["N", 0.0072, 0.459, 0.8072], ["Al", 0.4154, 0.4367, 0.8308], ["Al", 0.9411, 0.8433, 0.5382], ["Al", 0.5746, 0.9357, 0.4259], ["O", 0.4594, 0.3669, 0.2874], ["O", 0.6731, 0.3337, 0.2156], ["O", 0.5649, 0.185, 0.7239], ["O", 0.3629, 0.1268, 0.353], ["Al", 0.1469, 0.7294, 0.3384], ["Al", 0.8288, 0.4891, 0.331], ["N", 0.132, 0.209, 0.7219], ["Al", 0.4814, 0.6111, 0.6055], ["Al", 0.0251, 0.0584, 0.5942], ["O", 0.7262, 0.1808, 0.8121], ["Al", 0.4688, 0.5169, 0.3043], ["O", 0.7178, 0.0209, 0.5544], ["Al", 0.3683, 0.7365, 0.3059], ["O", 0.6874, 0.874, 0.4025], ["O", 0.41, 0.4851, 0.7032], ["Al", 0.444, 0.0773, 0.6749], ["O", 0.3737, 0.5823, 0.2759], ["O", 0.7076, 0.0817, 0.4541], ["Al", 0.7185, 0.9222, 0.3361], ["Al", 0.614, 0.0687, 0.5908], ["Al", 0.0348, 0.0958, 0.7814], ["O", 0.8557, 0.9033, 0.5922], ["Al", 0.1002, 0.8673, 0.4337], ["N", 0.7404, 0.5638, 0.4404], ["O", 0.3749, 0.7219, 0.824], ["O", 0.7819, 0.959, 0.684], ["O", 0.9527, 0.8501, 0.4015], ["O", 0.8141, 0.4776, 0.6334], ["O", 0.3715, 0.9159, 0.7111], ["O", 0.3011, 0.6105, 0.361], ["O", 0.3831, 0.2872, 0.8709], ["Al", 0.913, 0.2534, 0.3154], ["O", 0.1057, 0.0138, 0.6386], ["O", 0.9381, 0.2395, 0.4834], ["Al", 0.8568, 0.1581, 0.4135], ["O", 0.5507, 0.8743, 0.3163], ["Al", 0.2471, 0.1478, 0.502], ["Al", 0.57, 0.0901, 0.7761], ["Al", 0.7921, 0.8261, 0.6527], ["N", 0.4125, 0.3095, 0.7769], ["O", 0.0163, 0.7916, 0.4892], ["O", 0.1637, 0.7307, 0.788], ["O", 0.5433, 0.5958, 0.8457], ["Al", 0.7117, 0.2481, 0.2587], ["O", 0.7414, 0.1827, 0.6376], ["Al", 0.7112, 0.8641, 0.5472], ["Al", 0.3985, 0.318, 0.6089], ["N", 0.3251, 0.8757, 0.3125], ["O", 0.2438, 0.0338, 0.451], ["Al", 0.2327, 0.5827, 0.7976], ["O", 0.8375, 0.8903, 0.3132], ["Al", 0.0997, 0.7354, 0.534], ["O", 0.6772, 0.8984, 0.8209], ["N", 0.5177, 0.2446, 0.454], ["O", 0.9341, 0.1549, 0.8117], ["O", 0.6857, 0.4196, 0.5338], ["Al", 0.6784, 0.38, 0.4298], ["O", 0.3821, 0.2278, 0.5491], ["O", 0.1707, 0.7365, 0.651], ["Al", 0.5434, 0.2613, 0.5197], ["Al", 0.5098, 0.2718, 0.324], ["N", 0.0859, 0.3216, 0.2934], ["Al", 0.3545, 0.8242, 0.6516], ["Al", 0.9004, 0.28, 0.7859], ["N", 0.3942, 0.034, 0.806], ["O", 0.2485, 0.7647, 0.5091], ["Al", 0.5267, 0.7256, 0.8201], ["Al", 0.254, 0.9886, 0.306], ["O", 0.8102, 0.6677, 0.5523], ["O", 0.8915, 0.9291, 0.7629], ["Al", 0.9214, 0.8123, 0.3346], ["Al", 0.2591, 0.7136, 0.4497], ["Al", 0.0763, 0.838, 0.6487], ["O", 0.9422, 0.0661, 0.428], ["Al", 0.7184, 0.5178, 0.5884], ["Al", 0.9576, 0.8265, 0.7405], ["N", 0.4603, 0.9853, 0.6227], ["Al", 0.9984, 0.6036, 0.779], ["O", 0.812, 0.6365, 0.3282], ["O", 0.8473, 0.3948, 0.4533], ["Al", 0.1175, 0.5774, 0.6819], ["N", 0.2727, 0.4446, 0.8019], ["O", 0.3805, 0.5343, 0.4572], ["O", 0.3949, 0.6905, 0.6479], ["Al", 0.2561, 0.8917, 0.7606], ["Al", 0.7728, 0.0644, 0.8435], ["Al", 0.98, 0.421, 0.5089], ["O", 0.8663, 0.3133, 0.5565], ["O", 0.565, 0.1561, 0.296], ["Al", 0.8695, 0.358, 0.6197], ["O", 0.2491, 0.0809, 0.2564], ["Al", 0.4066, 0.1047, 0.4162], ["N", 0.5555, 0.4798, 0.6137], ["O", 0.557, 0.7353, 0.7502], ["N", 0.5459, 0.6004, 0.3613], ["O", 0.1378, 0.4342, 0.5351], ["O", 0.1743, 0.6305, 0.2907], ["N", 0.6594, 0.3888, 0.3607], ["Al", 0.6776, 0.5647, 0.3784], ["Al", 0.024, 0.145, 0.4839], ["O", 0.4331, 0.7756, 0.4335], ["O", 0.6411, 0.0083, 0.7399], ["N", 0.1409, 0.9298, 0.7231], ["Al", 0.0384, 0.2683, 0.6819], ["O", 0.2435, 0.5985, 0.7273], ["Al", 0.7638, 0.1675, 0.5137], ["Al", 0.1972, 0.0996, 0.6929], ["N", 0.8929, 0.7505, 0.6749], ["O", 0.7894, 0.0986, 0.3496], ["Al", 0.7503, 0.0962, 0.6905], ["O", 0.3151, 0.4235, 0.6015], ["O", 0.1536, 0.0797, 0.8157], ["N", 0.0535, 0.4215, 0.6449], ["O", 0.9701, 0.5419, 0.7153], ["O", 0.9704, 0.5667, 0.5254], ["O", 0.064, 0.8199, 0.5813], ["Al", 0.4131, 0.6428, 0.7107], ["O", 0.1809, 0.7806, 0.4077], ["Al", 0.9852, 0.4617, 0.4094], ["Al", 0.8187, 0.5718, 0.4991], ["O", 0.7963, 0.1526, 0.2535], ["Al", 0.4966, 0.9983, 0.3285], ["Al", 0.2256, 0.4357, 0.4791], ["H", 0.8452, 0.1509, 0.2245], ["H", 0.1193, 0.2621, 0.2784], ["H", 0.5825, 0.32, 0.216], ["H", 0.2991, 0.1784, 0.2582], ["H", 0.0045, 0.4522, 0.8455], ["H", 0.3818, 0.9767, 0.8373], ["H", 0.3474, 0.2729, 0.9046], ["H", 0.7905, 0.0237, 0.9267]]}, "structure_after_r2scan": {"lattice_angstrom": [[11.424, 0.0, 0.0], [-5.712, 9.894, 0.0], [0.0, 0.0, 26.704]], "sites_fractional": [["W", 0.1082, 0.6258, 0.0778], ["Se", 0.7754, 0.2924, 0.0143], ["Se", 0.7762, 0.2931, 0.1387], ["W", 0.2756, 0.9591, 0.0781], ["Se", 0.9424, 0.626, 0.0148], ["Se", 0.9409, 0.6251, 0.1403], ["W", 0.1098, 0.125, 0.0777], ["Se", 0.776, 0.7925, 0.0146], ["Se", 0.7749, 0.7913, 0.14], ["W", 0.2755, 0.4589, 0.0775], ["Se", 0.9433, 0.1253, 0.015], ["Se", 0.9429, 0.1255, 0.1397], ["W", 0.4408, 0.7908, 0.078], ["Se", 0.109, 0.4597, 0.015], ["Se", 0.1086, 0.4589, 0.1401], ["W", 0.4425, 0.2926, 0.0774], ["Se", 0.1096, 0.9588, 0.015], ["Se", 0.1083, 0.9581, 0.1406], ["W", 0.6083, 0.626, 0.077], ["Se", 0.2757, 0.292, 0.0149], ["Se", 0.2763, 0.2926, 0.1401], ["W", 0.7757, 0.9582, 0.0775], ["Se", 0.4412, 0.6254, 0.0147], ["Se", 0.4421, 0.6247, 0.1403], ["W", 0.6087, 0.1259, 0.0772], ["Se", 0.275, 0.7924, 0.0155], ["Se", 0.2746, 0.7918, 0.1408], ["W", 0.7754, 0.4593, 0.077], ["Se", 0.4416, 0.1255, 0.0151], ["Se", 0.4433, 0.1271, 0.1404], ["W", 0.9423, 0.7923, 0.0775], ["Se", 0.6086, 0.4592, 0.0144], ["Se", 0.6086, 0.4598, 0.1392], ["W", 0.9423, 0.2923, 0.0769], ["Se", 0.6076, 0.9573, 0.0157], ["Se", 0.6087, 0.959, 0.1401], ["O", 0.9794, 0.3181, 0.3797], ["Al", 0.7207, 0.902, 0.7499], ["O", 0.8659, 0.3659, 0.3004], ["O", 0.0543, 0.2141, 0.6147], ["Al", 0.155, 0.3902, 0.5919], ["Al", 0.4439, 0.6322, 0.3982], ["N", 0.3909, 0.212, 0.6661], ["Al", 0.2982, 0.3629, 0.7465], ["O", 0.0979, 0.8548, 0.3173], ["Al", 0.8447, 0.8923, 0.4285], ["O", 0.6314, 0.7039, 0.6551], ["Al", 0.5828, 0.541, 0.6754], ["O", 0.5687, 0.7342, 0.5568], ["O", 0.8204, 0.8672, 0.4934], ["O", 0.2075, 0.272, 0.4731], ["Al", 0.3349, 0.1652, 0.8162], ["O", 0.7759, 0.0867, 0.9059], ["O", 0.6656, 0.4742, 0.7097], ["O", 0.5109, 0.0268, 0.3896], ["O", 0.903, 0.2379, 0.718], ["O", 0.6181, 0.1639, 0.5351], ["N", 0.0783, 0.0546, 0.5264], ["Al", 0.8459, 0.5756, 0.6929], ["Al", 0.2135, 0.5033, 0.3], ["O", 0.1358, 0.5254, 0.4468], ["Al", 0.5176, 0.3093, 0.7222], ["O", 0.8984, 0.6703, 0.7655], ["O", 0.9988, 0.5764, 0.3579], ["N", 0.0139, 0.4617, 0.8045], ["Al", 0.4228, 0.4404, 0.8285], ["Al", 0.9508, 0.8491, 0.5344], ["Al", 0.5854, 0.9423, 0.4209], ["O", 0.4691, 0.373, 0.2813], ["O", 0.7211, 0.4092, 0.2422], ["O", 0.5726, 0.1893, 0.7217], ["O", 0.3743, 0.1333, 0.3477], ["Al", 0.1574, 0.7349, 0.3339], ["Al", 0.837, 0.4943, 0.3238], ["N", 0.14, 0.2133, 0.7196], ["Al", 0.4906, 0.614, 0.6019], ["Al", 0.035, 0.0636, 0.591], ["O", 0.7328, 0.1837, 0.8097], ["Al", 0.478, 0.522, 0.2992], ["O", 0.7268, 0.0263, 0.5507], ["Al", 0.3783, 0.7435, 0.3001], ["O", 0.6973, 0.8785, 0.3986], ["O", 0.4192, 0.4893, 0.7006], ["Al", 0.4533, 0.0818, 0.6724], ["O", 0.385, 0.5906, 0.2715], ["O", 0.7174, 0.0865, 0.4503], ["Al", 0.7288, 0.9274, 0.3321], ["Al", 0.6237, 0.0743, 0.5871], ["Al", 0.042, 0.1012, 0.7796], ["O", 0.865, 0.9089, 0.5888], ["Al", 0.11, 0.8734, 0.4292], ["N", 0.7509, 0.568, 0.4359], ["O", 0.3855, 0.7274, 0.821], ["O", 0.79, 0.9639, 0.6808], ["O", 0.9619, 0.8555, 0.3973], ["O", 0.8233, 0.483, 0.6297], ["O", 0.3807, 0.9204, 0.7085], ["O", 0.3096, 0.6174, 0.3569], ["O", 0.3891, 0.2902, 0.8683], ["Al", 0.932, 0.2557, 0.3136], ["O", 0.1146, 0.0188, 0.6357], ["O", 0.948, 0.2435, 0.4806], ["Al", 0.8696, 0.1645, 0.4109], ["O", 0.5617, 0.881, 0.3118], ["Al", 0.2574, 0.1528, 0.4979], ["Al", 0.5774, 0.0936, 0.7737], ["Al", 0.801, 0.8314, 0.6494], ["N", 0.4203, 0.3142, 0.7744], ["O", 0.0272, 0.7995, 0.4853], ["O", 0.1735, 0.7318, 0.7845], ["O", 0.5522, 0.5993, 0.8426], ["Al", 0.7328, 0.2655, 0.2595], ["O", 0.7516, 0.1888, 0.6344], ["Al", 0.7206, 0.8697, 0.5434], ["Al", 0.4072, 0.3222, 0.6055], ["N", 0.3353, 0.8818, 0.3077], ["O", 0.2539, 0.0401, 0.4465], ["Al", 0.2422, 0.5896, 0.7944], ["O", 0.8484, 0.8967, 0.3087], ["Al", 0.1083, 0.7405, 0.5296], ["O", 0.6859, 0.9024, 0.8183], ["N", 0.5281, 0.2506, 0.4496], ["O", 0.9401, 0.1578, 0.8111], ["O", 0.6943, 0.4253, 0.5301], ["Al", 0.69, 0.3846, 0.4248], ["O", 0.3916, 0.2327, 0.5454], ["O", 0.1803, 0.7416, 0.6484], ["Al", 0.5531, 0.2672, 0.5153], ["Al", 0.521, 0.2781, 0.3178], ["N", 0.1053, 0.3261, 0.2919], ["Al", 0.3646, 0.8291, 0.6489], ["Al", 0.9064, 0.2818, 0.784], ["N", 0.4012, 0.0373, 0.8033], ["O", 0.2578, 0.7695, 0.5051], ["Al", 0.5368, 0.73, 0.8173], ["Al", 0.2637, 0.994, 0.3014], ["O", 0.8193, 0.6734, 0.5486], ["O", 0.9001, 0.9344, 0.7599], ["Al", 0.9317, 0.8179, 0.3304], ["Al", 0.269, 0.7194, 0.4454], ["Al", 0.0851, 0.8426, 0.6453], ["O", 0.952, 0.0699, 0.4255], ["Al", 0.7273, 0.5232, 0.5845], ["Al", 0.9666, 0.8313, 0.7376], ["N", 0.4729, 0.9906, 0.6208], ["Al", 0.0063, 0.6065, 0.7762], ["O", 0.8215, 0.6429, 0.324], ["O", 0.856, 0.394, 0.4478], ["Al", 0.1265, 0.5819, 0.6788], ["N", 0.2811, 0.4499, 0.7994], ["O", 0.388, 0.5397, 0.4522], ["O", 0.4042, 0.695, 0.6449], ["Al", 0.2648, 0.8946, 0.7578], ["Al", 0.7777, 0.0668, 0.8431], ["Al", 0.9893, 0.4264, 0.5041], ["O", 0.8762, 0.3201, 0.5525], ["O", 0.5758, 0.1616, 0.29], ["Al", 0.8788, 0.3635, 0.6157], ["O", 0.2596, 0.0854, 0.2512], ["Al", 0.4178, 0.112, 0.411], ["N", 0.5644, 0.4847, 0.6106], ["O", 0.5663, 0.7399, 0.7474], ["N", 0.5538, 0.6032, 0.3567], ["O", 0.1473, 0.4405, 0.5312], ["O", 0.1854, 0.637, 0.2859], ["N", 0.6687, 0.394, 0.3561], ["Al", 0.6864, 0.5683, 0.3739], ["Al", 0.0339, 0.1494, 0.4811], ["O", 0.4436, 0.7827, 0.4294], ["O", 0.6496, 0.0131, 0.7372], ["N", 0.1501, 0.9337, 0.7199], ["Al", 0.0467, 0.2728, 0.6788], ["O", 0.2523, 0.601, 0.7239], ["Al", 0.773, 0.1734, 0.5097], ["Al", 0.2058, 0.104, 0.6901], ["N", 0.9017, 0.7552, 0.672], ["O", 0.8031, 0.1035, 0.3471], ["Al", 0.7579, 0.1007, 0.6875], ["O", 0.3243, 0.4287, 0.5982], ["O", 0.1613, 0.0851, 0.8132], ["N", 0.0621, 0.426, 0.6416], ["O", 0.9785, 0.5458, 0.7122], ["O", 0.9783, 0.5719, 0.52], ["O", 0.0724, 0.8232, 0.5779], ["Al", 0.4229, 0.6473, 0.7076], ["O", 0.1904, 0.7861, 0.4036], ["Al", 0.9954, 0.4658, 0.4038], ["Al", 0.8261, 0.5776, 0.495], ["O", 0.8104, 0.1643, 0.2506], ["Al", 0.507, 0.0046, 0.3231], ["Al", 0.234, 0.4407, 0.4748], ["H", 0.8496, 0.1503, 0.2209], ["H", 0.1334, 0.2789, 0.2665], ["H", 0.6373, 0.4069, 0.2344], ["H", 0.3046, 0.1827, 0.2532], ["H", 0.0117, 0.4566, 0.8427], ["H", 0.3892, 0.982, 0.8351], ["H", 0.3514, 0.2738, 0.9015], ["H", 0.742, 0.0119, 0.9288]]}, "definitions": "The barrier for holes is the channel's valence edge less the insulator's, and that for electrons is the insulator's conduction edge less the channel's. By our own rule, the glass's valence edge passes over one filled level for every 20 anions, which in oxides usually puts it 0.2 to 0.7 eV under the highest, and with nitrogen can put it further. Its conduction edge passes over up to as many empty levels that are spread over fewer than ten atoms.", "run_times": ["r²SCAN and HSE06 on the channel in our DFT code, 2 runs (3 to 12 atoms): 24 to 45 s each on 16 vCPUs (AMD EPYC, Intel Xeon).", "melt, quench and vibrations of the glass with PET-MAD, 6 runs (130 atoms): 1,934 to 3,005 s each on 4 vCPUs (AMD EPYC).", "r²SCAN relaxation of the glass in our DFT code, 6 runs (130 atoms): 76 to 394 s each on 16 vCPUs (AMD EPYC, Intel Xeon).", "levels of the glass in our DFT code, once with HSE06 and twice with dielectric-dependent PBE0, 6 runs (130 atoms): 138 to 437 s each on 16 vCPUs (AMD EPYC, Intel Xeon).", "melt and quench of the film with PET-MAD, 16 runs (163 atoms): 1,079 to 4,240 s each on 4 vCPUs (AMD EPYC, Intel Xeon).", "relaxation of the sheet on the film with PET-MAD and D3, 16 runs (199 atoms): 601 to 981 s each on 4 vCPUs (AMD EPYC).", "r²SCAN+rVV10 relaxation of the stack in our DFT code, 16 runs (199 atoms): 67 to 233 s each on 16 vCPUs (AMD EPYC, Intel Xeon)."]}